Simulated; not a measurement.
{"formula": "Ta5Au", "space_group": "Cmmm", "property": "electric field gradients and quadrupole couplings", "method": {"name": "r²SCAN", "program": "dft", "known_error": "These runs use's own PAW data, which differ from the ground state's."}, "notes": ["The gradients are for atoms at rest. Vzz is the tensor's principal value of largest size. A coupling is the size of eQVzz/h, for the isotope's tabulated quadrupole moment Q (Stone, IAEA, INDC(NDS)-0833, 2021). A site's number counts its element's sites in the structure's order.", "Spin–orbit coupling is left out, which can move the gradients at and beside Ta and Au. In our tests it moved some heavy elements' by next to nothing, and Bi's in Bi₂Se₃ by over half."], "caution": "Some of these results are doubtful; see the notes after them.", "values": {"sites": {"Ta1": {"Vzz_1e21_V_per_m2": -9.78, "asymmetry": 0.89, "isotope": "181Ta", "quadrupole_coupling_size_MHz": 750, "highest_NQR_line_MHz": 147}, "Ta2": {"Vzz_1e21_V_per_m2": 12.0, "asymmetry": 0.94, "isotope": "181Ta", "quadrupole_coupling_size_MHz": 920, "highest_NQR_line_MHz": 178}, "Ta3": {"Vzz_1e21_V_per_m2": -2.54, "asymmetry": 0.43, "isotope": "181Ta", "quadrupole_coupling_size_MHz": 195, "highest_NQR_line_MHz": 40.9}, "Au": {"Vzz_1e21_V_per_m2": -4.7, "asymmetry": 0.8, "Vzz_axis": "along c", "isotope": "197Au", "quadrupole_coupling_size_MHz": 62.1, "highest_NQR_line_MHz": 34.2}}}, "structure": {"cell": {"a": 3.441, "b": 13.444, "c": 4.611}, "sites": [["Ta", "2a", 0, 0, 0], ["Ta", "4i", 0, 0.3339, 0], ["Ta", "4j", 0, 0.1669, 0.5], ["Au", "2c", 0.5, 0, 0.5]], "relaxed_in": "r²SCAN", "starting_structure": "a calculated one from the Alexandria database"}, "ground_state": {"method": "r²SCAN", "program": "dft", "energy_above_hull_meV_per_atom": 58, "magnetic_order": "none"}, "notes_on_the_results": {"notes": ["By Löwdin's projections in the DFT code, Au's d orbitals hold 9.40 electrons, and dxy + dx²−y² − (dxz + dyz)/2 − dz² is +0.02, with z along the axis of Vzz. These counts move charge from anions to cations, so they compare only between sites with like neighbours, and to about 0.03 electron. A positive imbalance makes Vzz more positive, but uneven p orbitals, which aren't counted, often outweigh it.", "The gradient at Au is less sure than the known error says. Those of linear gold(I) were 11 to 38% too small, and those of square-planar gold(III) up to 1.9 mm/s off, most of all where the measured one is near zero.", "At Ta1, Ta2 and Ta3, a coarser mesh of k-points may change the gradient by up to a quarter, or by 0.04 × 10²¹ V/m² where it is small.", "Where the asymmetry is near 1, Vzz's sign and axis say little."]}, "run_times": {"this_property": ["r²SCAN single point with electric field gradients (6 atoms, 3,600 k-points): 91 s on 4 vCPUs (Intel Xeon).", "r²SCAN single point with electric field gradients on a coarser k-mesh as a check (6 atoms, 1,750 k-points): 40 s on 4 vCPUs (Intel Xeon).", "r²SCAN single point (6 atoms, 864 k-points): 20 s on 4 vCPUs (AMD EPYC).", "Together these used 10 vCPU-minutes."]}}